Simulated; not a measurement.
{"formula": "K2ZrI2Cl4", "space_group": "I4/mmm", "property": "orbital make-up of the electronic states", "method": {"name": "r²SCAN+rVV10, with Löwdin's projections of the states", "program": "our DFT code", "known_error": "In our tests on 61 crystals, our DFT code and VASP agreed within 0.05 eV on a centre and 1 point on a share nine times in ten, but another choice of orbitals often changes a share by 10 to 60% of itself, and typically moves a centre by 0.1 eV, or by 0.3 for an early metal's d and 0.7 for a metal's p."}, "notes": ["Our DFT code projects the states on free atoms' orbitals, made orthogonal by Löwdin's method, and our own script averages over energy, so counts and shares are approximate.", "A shell's centre is the mean energy of the middle 80% of its filled states, over all its element's atoms, and its marks are the means around their 10% and 90% points. Its count includes its share of the bonds, so a formally empty shell has one too.", "Energies are from the valence-band top, and states are counted down to −17 eV. A shell may have gaps between its marks, so its centre is a mean and needn't be a level. Weight in a distant band can pull a mark far out, and the centre too.", "The shares of the highest filled and the lowest empty state are means over any states that are degenerate with them. Those within 0.3 eV can differ, since a flatter band nearby can outweigh that state.", "The rest of the states lies in shells that aren't named, such as most elements' outer s, or in no orbital, as between the atoms. Most metals' empty p shells aren't projected on, so their neighbours' counts and shares take in part of that weight.", "These states are calculated without spin–orbit coupling, which would split I 5p.", "The remaining notes are on the crystal's structure and ground state.", "The gap of a halide in r²SCAN+rVV10 is typically 25 to 35% too narrow, by our tests.", "With spin–orbit coupling a gap in r²SCAN+rVV10 is usually too narrow, so it needn't be nearer the real one than the gap without."], "structure": {"cell": {"a": 7.238, "c": 11.102}, "sites": [["K", "4d", 0, 0.5, 0.25], ["Zr", "2a", 0, 0, 0], ["I", "4e", 0, 0, 0.2606], ["Cl", "8h", 0.2394, 0.2394, 0]], "relaxed_in": "r²SCAN+rVV10", "starting_structure": "a calculated one from the Alexandria database"}, "values": {"filled_shells": {"K 3p": {"electrons_per_atom": 6.0, "centre_eV": -12.56, "lower_mark_eV": -12.6, "upper_mark_eV": -12.5}, "Zr 4d": {"electrons_per_atom": 2.5, "centre_eV": null, "lower_mark_eV": null, "upper_mark_eV": -1.5}, "I 5p": {"electrons_per_atom": 5.4, "centre_eV": -0.9, "lower_mark_eV": -2.5, "upper_mark_eV": -0.2}, "Cl 3p": {"electrons_per_atom": 5.5, "centre_eV": -2.1, "lower_mark_eV": -3.3, "upper_mark_eV": -0.8}}, "shares_within_0.3_eV_of_the_valence_band_top_percent": {"I 5p": 69, "Cl 3p": 29, "the rest": 2}, "shares_within_0.3_eV_of_the_conduction_band_bottom_percent": {"Zr 4d": 79, "Cl 3p": 11, "I 5p": 5, "the rest": 5}, "shares_of_the_highest_filled_state_percent": {"I 5p": 69, "Cl 3p": 30, "the rest": 1}, "shares_of_the_lowest_empty_state_percent": {"Zr 4d": 80, "Cl 3p": 11, "I 5p": 4, "the rest": 5}}, "ground_state": {"method": "r²SCAN+rVV10", "program": "our DFT code", "energy_above_hull_meV_per_atom": 34, "magnetic_order": "none"}, "notes_on_the_results": {"notes": ["Part of Zr 4d lies far down, among the s bands, which pull its lower mark down to −10.8 eV, and can pull its centre too, which comes out at −3.12 eV, so neither is given as a value.", "The highest energy at which K 3p holds most of the states is −12.50 eV, and the next band begins 1.25 eV above that."]}, "run_times": {"this_property": ["Our DFT code, r²SCAN+rVV10 single point with density of states (9 atoms, 5×5×5 k-mesh, 10×10×10 k-mesh for the density of states): 37 s on 16 vCPUs (Intel Xeon)."]}}